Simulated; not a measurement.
{"fragment": "CH3CH2CHC", "formula": "C4H6", "face": "Ir(211)", "about": "Part of a network of reactions for the thermal atomic layer deposition of Ir on itself. The slab was cut from the crystal at rev-vdW-DF2's lattice (a = 3.859 Å), and is 8.5 Å thick, with its lowest 50% of atoms held. It has (111) terraces three atoms wide, between (100) steps. In rev-vdW-DF2's tests of this slab with Cl, CO and an adatom, a finer k-mesh than the energies' moved an energy of adsorption by up to 0.008 eV (0.4%), a wider cell (where the site was the same) by 0.009 eV (0.5%), and more held layers by 0.02 eV (1.2%), where the percentages are of those energies' mean size.", "method": "Plane-wave PAW DFT. rev-vdW-DF2 made the structures and vibrations, from starts that learned potentials proposed, and r²SCAN+rVV10, optB88-vdW and RPBE are single points on those structures. optB88-vdW is close kin to rev-vdW-DF2, so their agreement shows little, and RPBE has no dispersion, so it binds large fragments too weakly. A star marks what is adsorbed. Each fragment is alone in its cell on a clean face, where a film that grows is crowded and rough. Energies are electronic, with no zero-point energy unless they say so. The slab is Ir72, with its lowest 36 atoms held, in a cell of 1.09 nm² by 27.5 Å, with a dipole correction. Its k-mesh is 2×2 shifted for structures and 3×3 shifted for energies, which are extrapolated from a Gaussian smearing of 0.2 eV. Each energy had a search for lower electronic states. rev-vdW-DF2's also tested for a magnet, and the other methods have spin only where it found one. Free molecules and solids were relaxed in rev-vdW-DF2 too, in cells and meshes of their own, and each method has one cutoff for them and the slab. Atoms count as bonded within 1.22 times the sum of their covalent radii plus 0.1 Å, and hollows of different stacking aren't told apart. Wavenumbers are with the slab held still, so by the reduced mass the stretch of a bond to one of its atoms is too low, by up to about half where that atom is much the lighter.", "search": "The learned potential PET-MAD relaxed 112 starts, which were made by docking it at random sites. It then tried 64 changes to the lowest. Another learned potential relaxed 144 more starts. DFT relaxed 5 of the proposed structures.", "known_errors": ["Against 9 binding energies of H, O and small molecules on Ru, Rh and Ir, derived from measurements, the mean absolute error was 0.33 eV (29% of the mean size) in rev-vdW-DF2, 0.49 (43%) in r²SCAN+rVV10, 0.33 (29%) in optB88-vdW and 0.29 (25%) in RPBE. In rev-vdW-DF2, all of them were too strong. RPBE's error is mostly that of NH₃ and two alkanes, which it binds too weakly or not at all. In rev-vdW-DF2, 7 differences between them of over 0.2 eV (0.61 on average) were 25% off, and 100% had the right sign. So rev-vdW-DF2 missed our pass mark (0.2 eV and 25%, with differences under 50% off and 85% right in sign). Trends between faces are barely tested. No measured case had a halogen, a precursor or a large ligand, or was on Mo or a compound.", "A random 75 early fragments were searched again, about three times as hard and from another seed. In rev-vdW-DF2 that found a state over 0.1 eV lower (3% of a mean formation energy) in 6 of them, by at most 0.8 eV. The larger ones among them had had about 50 to 65 starts on PET-MAD, where later ones have 112."], "formation_energy_eV": {"reaction": "4 CH4(g) → CH3CH2CHC* + 5 H2(g)", "rev-vdW-DF2": 2.26, "r²SCAN+rVV10": 2.44, "optB88-vdW": 2.31, "RPBE": 3.52, "range": "1.26 eV, 48% of their mean size (0.18 eV without RPBE)", "signs": "agree"}, "in_rev-vdW-DF2": {"bonded": "C to 3 Ir; C to 1 Ir", "bonds_to_the_slab_Å": {"C1–Ir(s)": [2.0, 2.03, 2.06], "C2–Ir(s)": [2.23]}, "own_bonds_Å": {"C1–C2": 1.42, "C2–C4": 1.51, "C4–C7": 1.52}, "bader_charge_e": -0.31, "bader_charges_e": {"C1": -0.4, "C2": -0.07, "C4": 0.06, "C7": 0.03}, "work_function_eV": {"clean": 5.53, "with_it": 4.95}, "d_band_centre_of_the_bonded_atoms_when_clean_eV": -2.03, "largest_move_of_a_slab_atom_Å": 0.13, "wavenumbers_cm-1": "55 80 147 212 224 277 381 421 500 623 748 820 867 1001 1032 1074 1196 1216 1276 1342 1355 1395 1410 1426 2774 2891 2921 2969 2982 3022", "poses_and_their_eV_above_it_on_the_structures_mesh": [["C to 3 Ir; C to 1 Ir", 0.0], ["C to 3 Ir; C to 1 Ir", 0.03], ["C to 3 Ir; C to 1 Ir", 0.05], ["C to 2 Ir; C to 1 Ir", 0.06]], "structure_Å": "C1 0.00 0.00 1.01; C2 0.88 -0.37 2.06; H3 1.20 0.44 2.72; C4 0.95 -1.75 2.68; H5 0.59 -2.50 1.95; H6 0.24 -1.77 3.53; C7 2.35 -2.11 3.17; H8 2.36 -3.10 3.64; H9 3.07 -2.14 2.32; H10 2.73 -1.37 3.89; Ir(s) -0.74 -0.95 -0.63; Ir(s) -0.42 1.71 0.07; Ir(s) 1.83 -0.08 0.06"}, "run_times": ["a search for a fragment's poses with the learned potential PET-MAD (82 atoms): 509 s on 16 vCPUs (Intel Xeon).", "relaxations with a learned potential, and not DFT (82 atoms): 19 s on one shared H100.", "rev-vdW-DF2 relaxation of a slab, 6 runs (72 to 82 atoms): 37 to 478 s each on 16 vCPUs (AMD EPYC, Intel Xeon).", "rev-vdW-DF2 single point on a slab, with a search for lower electronic states, 3 runs (72 to 82 atoms): 43 to 546 s each on 16 vCPUs (AMD EPYC, Intel Xeon).", "r²SCAN+rVV10 single point on a slab, with a search for lower electronic states, 2 runs (72 to 82 atoms): 212 to 302 s each on 16 vCPUs (AMD EPYC).", "optB88-vdW single point on a slab, with a search for lower electronic states, 2 runs (72 to 82 atoms): 76 to 141 s each on 16 vCPUs (AMD EPYC, Intel Xeon).", "RPBE single point on a slab, with a search for lower electronic states, 2 runs (72 to 82 atoms): 42 to 53 s each on 16 vCPUs (AMD EPYC).", "rev-vdW-DF2 force constants of an adsorbate by finite differences in the DFT code, 2 runs (82 atoms): 498 to 533 s each on 16 vCPUs (AMD EPYC)."]}